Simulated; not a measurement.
{"formula": "MoO3", "space_group": "P4/nmm", "property": "dielectric response", "method": {"name": "r²SCAN perturbation theory, at 0 K", "program": "dft", "known_error": "In our tests against measurements, in r²SCAN, electronic permittivities were typically 5% off (81 crystals)."}, "caution": "Some of these results are doubtful; see the notes after them.", "structure": {"origin_choice": 2, "cell": {"a": 5.25, "c": 4.126}, "sites": [["Mo", "2c", 0.25, 0.25, 0.0866], ["O", "2c", 0.25, 0.25, 0.4979], ["O", "4d", 0, 0, 0]], "relaxed_in": "r²SCAN", "starting_structure": "a calculated one from the Alexandria database"}, "values": {"static_permittivity": null, "electronic_permittivity": null, "ionic_permittivity": null, "refractive_index": null, "principal_refractive_indices": null, "birefringence": null, "reflectance_below_the_gap": null, "electronic_polarisability_Å3_per_formula_unit": null, "static_permittivity_tensor": null, "electronic_permittivity_tensor": null, "born_charges_e": null, "infrared_active_frequencies_cm-1": null, "permittivity_that_each_adds": null, "other_optical_frequencies_cm-1": null, "highest_polar_longitudinal_frequency_cm-1": null}, "ground_state": {"method": "r²SCAN", "program": "dft", "energy_above_hull_meV_per_atom": 29, "magnetic_order": "none"}, "notes_on_the_results": {"notes": ["The numbers that follow are only as calculated, and are too unsure to count as results. In r²SCAN the least direct gap is only 0.12 eV, under our limit of 0.3 eV, below which the response to a field may not be converged.", "Electronic permittivity ε∞, with the ions held: 8.75 in the plane of a and b and 3.92 along c, with a mean of 7.14. Well below the gap and above the vibrations, the mean gives a refractive index of 2.672, and the birefringence is 0.978, with the lower index for a field along c. The least direct gap is only 0.12 eV in r²SCAN, whose gaps are usually too narrow, so the electronic permittivity and the figures that grow with it may be too large. In our tests r²SCAN's ε∞ was 7% above measurement in GaAs, but 29% in Cu₂O, whose band edge has d states.", "Born charges in e, as means over directions: Mo +9.99 (principal values +5.29, +12.35 and +12.35), O1 −1.85 (principal values −3.57, −0.99 and −0.99), O2 −4.07 (principal values −9.48, −2.05 and −0.69).", "The static permittivity is too unsure to count as a result. A vibration at Γ is imaginary, at 563i cm⁻¹, so in r²SCAN the crystal would distort, unless zero-point motion or heat holds it. The ions' response holds only at a minimum. Moving the atoms along the vibration at 563i cm⁻¹ would lower the space group to P-42_1m. From the electrons and the real vibrations alone, the static permittivity would be 15.2 in the plane of a and b and 5.97 along c, with a mean of 12.1. That leaves out a polar vibration that came out imaginary or at zero, so a real crystal's value may be far higher for a field along that vibration's dipole.", "Optical vibrations at Γ, without the longitudinal shift, in cm⁻¹: 563i, 288i* (×2), 87i, 211, 212* (×2), 219, 252 (×2), 315* (×2), 361*, 428 (×2), 467, 547* (×2), 893*, 909, 1005*. Those marked * are infrared-active. The lowest optical vibration's kinetic energy is 100% O, and the highest one's 100% O. With the field that a long polar wave brings, the highest frequency in any direction is 1024 cm⁻¹, and that vibration's kinetic energy is 85% O and 15% Mo.", "By site, the lowest vibration's kinetic energy is 100% O2.", "The remaining notes are on the crystal's structure and ground state.", "The crystal lies 29 meV per atom above another structure of this formula, one from the Materials Project in space group P2_1/c.", "In r²SCAN, a gap as narrow as this crystal's is often half the real one, or less."]}, "run_times": {"this_property": ["r²SCAN DFPT Γ-point phonons, permittivity and Born charges with their ground state (8 atoms, 300 k-points, 2,916-point k-mesh for the density and further k-points of its own for the field's response): 48 s on 16 vCPUs (AMD EPYC)."]}}